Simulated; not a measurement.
{"formula": "HfTi6Sn", "space_group": "Amm2", "property": "magnetic ground state among collinear orders", "method": {"name": "r²SCAN", "program": "dft", "known_error": "On metals with no moment on V to Ni or in an f shell in our tests, it told rightly whether a magnet has a net moment or is an antiferromagnet in 4 of 7, gave moments to 7 of 18 that have no magnetic order, and made weak magnets' moments several times too large. Its competing phases and elements may have used any of our builds. Put on one zero, their energies agreed within 0.13 meV per atom in nine of ten, but about one magnetic run in fifty ended in another state."}, "notes": ["The moments are spins alone, and a site's is that within a sphere whose radius is about 0.4 of its atom's shortest bond.", "A label such as Ti1 counts that element's sites, in the structure's order.", "The values with spin–orbit coupling rest on a further run, with no atom moved and the spins started along c. All the others leave it out.", "The polarisation is averaged over about 0.1 eV.", "r²SCAN can give a metal moments that are too large, or that the real one lacks, and can choose the wrong order."], "caution": "Some of these results are doubtful; see the notes after them.", "structure": {"cell": {"a": 4.566, "b": 6.846, "c": 9.455}, "sites": [["Hf", "2a", 0, 0, 0], ["Ti", "2a", 0, 0, 0.4939], ["Ti", "2b", 0.5, 0, 0.7839], ["Ti", "4d", 0, 0.2208, 0.7452], ["Ti", "4e", 0.5, 0.2357, 0.52], ["Sn", "2b", 0.5, 0, 0.2624]], "relaxed_in": "r²SCAN", "starting_structure": "a calculated one from the Alexandria database"}, "values": {"magnetic_order": "ferromagnetic", "kind_of_order_is_decided_in_this_method": true, "net_moment_μB_per_formula_unit": 4.42, "magnetisation_T": 0.35, "site_moments_μB": {"Hf": -0.12, "Ti1": 1.19, "Ti2": 0.62, "Ti3": 0.22, "Ti4": 0.64, "Sn": -0.04}, "spin_polarisation_at_fermi_level_percent": 0, "with_spin_orbit": {"sizes_of_spin_moments_μB": {"Ti": {"from": 0.21, "to": 1.19}}, "net_spin_moment_μB_per_formula_unit": 4.38}, "without_it_on_the_same_k_points": {"sizes_of_spin_moments_μB": {"Ti": {"from": 0.21, "to": 1.19}}, "net_spin_moment_μB_per_formula_unit": 4.37}, "list_of_orders": [{"order": "parallel spins", "energy_meV_per_magnetic_atom": 0}, {"order": "spins opposed in none of the Ti1–Ti4 pairs at 2.81 Å, all of the Ti2–Ti4 pairs at 2.87 Å, none at 2.97 Å and none of the Ti1–Ti1 pairs at 4.57 Å", "energy_meV_per_magnetic_atom": 18.4}, {"order": "spins opposed in none of the Ti1–Ti4 pairs at 2.81 Å, none of the Ti2–Ti4 pairs at 2.87 Å, all at 2.97 Å and none of the Ti1–Ti1 pairs at 4.57 Å", "energy_meV_per_magnetic_atom": 23}]}, "ground_state": {"method": "r²SCAN", "program": "dft", "energy_above_hull_meV_per_atom": 74}, "notes_on_the_results": {"notes": ["By their coarse meshes of k-points, the list's energies can be several meV off.", "This is the lowest state found from 14 collinear starts. The list's distances and energies, per magnetic atom, are from rougher runs with fewer k-points, on the structure relaxed from parallel spins. With the two compared states relaxed and with the full k-points, the best other state lies 12.7 meV per magnetic atom higher. The list leaves out further states, from +44 up. The atoms that count as magnetic here are 2/3 of the Ti.", "The best other state, which lay at +18.4 meV per magnetic atom in the rougher runs, has relaxed into a structure that differs from the ground state's by a strain of up to 1.7% and shifts of up to 0.06 Å. A start with parallel spins that is relaxed from there reaches no clearly lower form."]}}